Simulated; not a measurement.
{"formula": "ZnInGa5", "space_group": "P4/mmm", "property": "electric field gradients and quadrupole couplings", "method": {"name": "r²SCAN", "program": "dft", "known_error": "In our tests on 74 crystals, 83 quadrupole couplings of various elements lay typically 10% from the measured ones, and within 25% four times in five, though small ones can be far off."}, "notes": ["The gradients are for atoms at rest. Vzz is the tensor's principal value of largest size. A coupling is the size of eQVzz/h, for the isotope's tabulated quadrupole moment Q (Stone, IAEA, INDC(NDS)-0833, 2021). A site's number counts its element's sites in the structure's order.", "Spin–orbit coupling is left out, which can move the gradients at and beside In. In our tests it moved some heavy elements' by next to nothing, and Bi's in Bi₂Se₃ by over half."], "caution": "Some of these results are doubtful; see the notes after them.", "structure": {"cell": {"a": 4.03, "c": 8.344}, "sites": [["Zn", "1a", 0, 0, 0], ["In", "1d", 0.5, 0.5, 0.5], ["Ga", "1c", 0.5, 0.5, 0], ["Ga", "4i", 0, 0.5, 0.2401]], "relaxed_in": "r²SCAN", "starting_structure": "a calculated one from the Alexandria database"}, "values": {"sites": {"Zn": {"Vzz_1e21_V_per_m2": null}, "In": {"Vzz_1e21_V_per_m2": -6.11, "asymmetry": 0.0, "isotope": "115In", "quadrupole_coupling_size_MHz": 114, "highest_NQR_line_MHz": 19.0}, "Ga1": {"Vzz_1e21_V_per_m2": -0.86, "asymmetry": 0.0, "Vzz_axis": "along c", "isotope": "69Ga", "quadrupole_coupling_size_MHz": 3.56, "highest_NQR_line_MHz": 1.78}, "Ga2": {"Vzz_1e21_V_per_m2": -1.03, "asymmetry": 0.6, "Vzz_axis": "at right angles to c", "isotope": "69Ga", "quadrupole_coupling_size_MHz": 4.26, "highest_NQR_line_MHz": 2.26}}}, "ground_state": {"method": "r²SCAN", "program": "dft", "energy_above_hull_meV_per_atom": 109, "magnetic_order": "none"}, "notes_on_the_results": {"notes": ["In 10²¹ V/m², Vzz comes out as −0.2 (asymmetry 0.00) at Zn. That isn't given as a value, since it changes much with the k-points.", "At Ga1, a coarser mesh of k-points changes the gradient by 6%.", "By Löwdin's projections, Ga1's p orbital along the axis of Vzz holds 0.65 electrons, and the two across it 0.77 each on average; Ga2's p orbital along the axis of Vzz holds 0.63 electrons, and the two across it 0.69 each on average. These counts move charge from anions to cations, so they compare only between sites with like neighbours, and to about 0.03 electron. In our tests an imbalance of under 0.2 electron followed the gradient poorly.", "At In, a coarser mesh of k-points may change the gradient by up to a quarter, or by 0.04 × 10²¹ V/m² where it is small."]}, "run_times": {"this_property": ["r²SCAN single point with electric field gradients (7 atoms, 2,800 k-points): 14 s on 16 vCPUs (AMD EPYC).", "r²SCAN single point with electric field gradients (7 atoms, 1,352 k-points): 21 s on 4 vCPUs (AMD EPYC).", "r²SCAN single point (7 atoms, 648 k-points): 14 s on 4 vCPUs (AMD EPYC).", "Together these used 6.1 vCPU-minutes."]}}